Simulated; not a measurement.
{"formula": "Sr3Ga3Ge2NbO14", "space_group": "P321", "property": "refractive index and optical absorption", "method": {"name": "r²SCAN by independent particles, moved to HSE06's gap, without excitons, local fields, phonons or spin–orbit coupling", "program": "dft", "known_error": "In our tests on 54 crystals with direct gaps over 1.2 eV, it missed the refractive index measured below the gap by 3% on average, while Abbe numbers were about a quarter too high, and absorption near the edge was often only half the measured."}, "notes": ["The onsets share the error of HSE06's gap. In our tests on 35 oxides of early transition metals to which it gave over 4 eV, HSE06's gap was always wider than the measured one, mostly an edge of absorption, by 1.0 eV on average.", "The remaining notes are on the crystal's structure and ground state.", "In a wide-gap oxide of Ti, V, Nb, Ta, Mo or W, the gap in r²SCAN is typically 0 to 15% below the measured edge of absorption, by our tests."], "structure": {"cell": {"a": 8.39, "c": 5.12}, "sites": [["Sr", "3e", 0.4246, 0, 0], ["Ga", "3f", 0.7519, 0, 0.5], ["Ge", "2d", "1/3", "2/3", 0.4686], ["Nb", "1a", 0, 0, 0], ["O", "2d", "1/3", "2/3", 0.8034], ["O", "6g", 0.0897, 0.2183, 0.7666], ["O", "6g", 0.1586, 0.695, 0.3201]], "relaxed_in": "r²SCAN", "starting_structure": "a calculated one from the Materials Cloud three-dimensional crystals database, as copied in the data set Massive Atomic Diversity"}, "values": {"refractive_index_at_long_wavelengths": 1.83, "electronic_permittivity": 3.33, "refractive_index_at_589_nm": 1.86, "refractive_index_at_589_nm_by_polarisation": {"across c": 1.83, "along c": 1.9}, "birefringence_at_long_wavelengths": 0.064, "birefringence_at_589_nm": 0.07, "abbe_number": 39, "onset_of_direct_absorption_at_1_per_μm_eV": 5.24, "onset_above_band_gap_eV": 0.09, "onset_of_direct_absorption_at_10_per_μm_eV": 5.38, "direct_absorption_at_589_nm_per_μm": 0, "efficiency_of_an_ideal_solar_cell_0.5_μm_thick_by_direct_absorption_percent": 0.0}, "ground_state": {"method": "r²SCAN", "program": "dft", "energy_above_hull_meV_per_atom": 0, "magnetic_order": "none"}, "notes_on_the_results": {"notes": ["Every transition is moved up by 1.11 eV, which makes the least direct gap 5.23 eV, as in HSE06. The band gap in HSE06 is 5.15 eV, and without phonons nothing is absorbed between the two.", "The transition across r²SCAN's least direct gap, at Γ, is allowed: its Kane energy 2|p|²/m is 1.1 eV, as a mean over polarisations (0.00 across c and 3.3 along c).", "Some polarisation reaches 1 per μm at 5.23 eV, and at 5.45 eV all of them do, a spread of 0.22 eV. By axis, it is first reached at 5.45 eV across c and 5.23 eV along c.", "Up to 12 eV, the mean ε₂, smoothed, has a peak of 2.7 at 6.7 eV."]}, "run_times": {"this_property": ["HSE06 single point with band energies (23 atoms, 36 k-points, bands at 5 k-points): 90 s on 16 vCPUs (AMD EPYC).", "r²SCAN single point with independent-particle optics, 2 runs (23 atoms, 72 k-points): 53 s (1 k-point for the optics, 60 empty bands) and 63 min (88 empty bands) on 4 vCPUs (Intel Xeon).", "Together these used 4.7 vCPU-hours."]}}